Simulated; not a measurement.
{"formula": "Ca2Fe7O11", "space_group": "C2/m", "property": "magnetic ground state among collinear orders", "method": {"name": "r²SCAN+U (U = 2.5 eV on Fe)", "program": "dft", "known_error": "On oxides and halides with a U in our tests, it told rightly whether a magnet has a net moment or is an antiferromagnet in 158 of 184, missed measured ordered moments by 0.3 μB on average, and gave an order to 10 of 11 that really have none."}, "notes": ["The moments are spins alone, and a site's is that within a sphere whose radius is about 0.4 of its atom's shortest bond.", "A label such as Fe1 counts that element's sites, in the structure's order.", "In our tests on oxides, the gap in r²SCAN with a U missed measured ones by 0.5 eV on average, and was about as often too wide as too narrow."], "caution": "Some of these results are doubtful; see the notes after them.", "values": {"magnetic_order": "antiferromagnetic", "kind_of_order_is_decided_in_this_method": true, "net_moment_μB_per_formula_unit": 0.0, "site_moments_μB": {"Fe1": [3.27, -3.27], "Fe2": [3.31, -3.31], "Fe3": [3.87, -3.87], "Fe4": [3.88, -3.88], "O2": [0.15, -0.15], "O3": [0.14, -0.14], "O4": [0.16, -0.16], "O6": [0.2, -0.2]}, "list_of_orders": [{"order": "the ground state's order (spins opposed in all of the Fe2–Fe4 pairs at 3.03 Å, none of the Fe2–Fe2 pairs at 3.04 Å, all of the Fe1–Fe3 pairs at 3.06 Å, all of the Fe2–Fe2 pairs at 3.08 Å, all at 3.10 Å, all of the Fe3–Fe4 pairs at 3.55 Å, all of the Fe2–Fe4 pairs at 4.29 Å and all of the Fe1–Fe3 pairs at 4.31 Å)", "energy_meV_per_magnetic_atom": -80}, {"order": "spins opposed in all of the Fe2–Fe4 pairs at 3.03 Å, none of the Fe2–Fe2 pairs at 3.04 Å, all of the Fe1–Fe3 pairs at 3.06 Å, all of the Fe2–Fe2 pairs at 3.08 Å, none at 3.10 Å, all of the Fe3–Fe4 pairs at 3.55 Å, all of the Fe2–Fe4 pairs at 4.29 Å and all of the Fe1–Fe3 pairs at 4.31 Å", "energy_meV_per_magnetic_atom": -70}, {"order": "spins opposed in all of the Fe2–Fe4 pairs at 3.03 Å, none of the Fe2–Fe2 pairs at 3.04 Å, half of the Fe1–Fe3 pairs at 3.06 Å, all of the Fe2–Fe2 pairs at 3.08 Å, all at 3.10 Å, all of the Fe3–Fe4 pairs at 3.55 Å, all of the Fe2–Fe4 pairs at 4.29 Å and half of the Fe1–Fe3 pairs at 4.31 Å", "energy_meV_per_magnetic_atom": -66}, {"order": "parallel spins", "energy_meV_per_magnetic_atom": 0}]}, "structure": {"cell": {"a": 10.196, "b": 3.03, "c": 14.114, "beta": 101.69}, "sites": [["Ca", "4i", 0.4107, 0, 0.7743], ["Fe", "2a", 0, 0, 0], ["Fe", "4i", 0.1264, 0, 0.453], ["Fe", "4i", 0.2976, 0, 0.1006], ["Fe", "4i", 0.3725, 0, 0.3545], ["O", "2d", 0, 0.5, 0.5], ["O", "4i", 0.0035, 0, 0.6719], ["O", "4i", 0.0614, 0, 0.8775], ["O", "4i", 0.2352, 0, 0.5938], ["O", "4i", 0.2589, 0, 0.2279], ["O", "4i", 0.3342, 0, 0.9502]], "relaxed_in": "r²SCAN+U (U = 2.5 eV on Fe)", "starting_structure": "a calculated one from the Materials Project"}, "ground_state": {"method": "r²SCAN+U", "program": "dft", "energy_above_hull_meV_per_atom": 13}, "notes_on_the_results": {"notes": ["By their coarse meshes of k-points, the list's energies can be several meV off.", "The lowest calculated mixture of competing phases rests on the fitted energy of Fe, with which that metal's compounds are usually off by 0.1 eV for each of its atoms, and seldom by over 0.3. Alloys and other metal-rich compounds of Fe are left out in r²SCAN+U, and one of them might lower the mixture.", "Spins are opposed in all of the Fe2–Fe2 pairs at 3.01 Å and in none of the Fe1–Fe1 pairs at 3.03 Å. The spins form alternating (001) layers, 1.3 to 3.5 Å apart. The pairs that O bridges at over 140° are Fe–O–Fe at 4.32 to 4.39 Å (173 to 180°), all opposed.", "This is the lowest state found from 59 collinear starts. The list's distances and energies, per Fe, are from rougher runs with fewer k-points, on the structure relaxed from parallel spins. With the two compared states relaxed and with the full k-points, this state lies 89 meV per Fe below parallel spins. The list leaves out further states, from −66 up.", "The electrons with a U may settle in several states, and this is the lowest that a search found in this cell."]}}